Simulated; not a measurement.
{"material": "Ni(111) on GeO₂(110) (rutile structure)", "family": "metal films on oxides and halides", "design": {"metal": "Ni(111)", "substrate": "r-GeO2(110)"}, "interface": "Ni(111) on GeO₂(110) (rutile structure)", "metal_structure": "fcc", "model": "A clean film on a clean face, at 0 K. It is strained to a common cell with at least six of its atoms to a layer, and never to a smaller one or a multiple of that, even where the two lattices match, so it usually meets the face at many different sites. The work of adhesion is the work to part them, or twice the metal's surface energy if that is less. The contact angle follows from it by the Young–Dupré equation.", "method": "r²SCAN+rVV10 with PAW at 450 eV, in the DFT code. The learned potential PET-MAD searched for the face's reconstruction and the film's placing, and DFT relaxed the lowest that it found, with the ceramic's lower half held and the film's outer layers rigid. There is no dipole correction. The ceramic's surface energy is the mean for slabs of six and of seven layers, which give 1.44 and 1.45 J/m², by r²SCAN+rVV10, with its own PAW datasets and a smooth cutoff centred on 540 eV. Those two had every atom free, 0.05 eV of smearing and a dipole correction. Each material's crystal, the ceramic's surface energy, the metal's and an insulator's band edges were calculated once beforehand, and aren't among this design's timed runs. The crystals and edges are from the DFT code, and a surface energy whose method isn't given above is from the DFT code.", "check_against_measurements": {"summary": "The work of adhesion was compared with published wetting, mostly read at second hand (Harding 1970, Ogino 1973, Li 1992, Gladkikh 2015, and others). Nearly all is of liquid drops, whose works were divided by 0.78, the median ratio of the liquids' measured tensions to the calculated surface energies. On 46 pairs, changes were 0.73 J/m² off, against 0.84 for predicting none, but changes of substrate alone were no better than predicting none, and Fe, Co and Ni on silica came out about 1 J/m² too low. So the least change is supported only for a change of metal. A single contact angle, fitted to all pairs, does better, at 0.60. Pairs that reacted in the laboratory were left out, though some are allowed here, such as Ti on MgO. The angle was not scored, and the height and the barrier are unchecked. Three pairs that were found later, on Y₂O₃ and BaTiO₃, were missed by 0.4 to 0.6 J/m², and leave those figures nearly as they are. Only 16 of the listed crystals were compared, so the rest are unchecked, as are films of Sb, Bi and compounds.", "properties": {"work of adhesion": {"bar": "missed, with an error in a change of 0.73 J/m² where at most 0.45 was allowed, and 73% of signs right where 80% were needed", "least_change_taken_as_resolved": "0.8 J/m²"}}, "failed": {"a work of adhesion's change between two substrates": "an error in a change of 0.68 J/m², against a bar of 0.45 and 0.60 for predicting no change"}}, "warnings": ["The pair was screened for reactions by a potential with no spin, which can miss this metal's."], "caution": "Some of these results are doubtful; see the notes after them.", "work_of_adhesion_J_per_m2": 1.58, "work_to_part_J_per_m2": 1.58, "work_to_part_before_sides_relax_J_per_m2": 3.18, "work_to_part_by_PET_MAD_J_per_m2": 1.07, "given_back_as_sides_relax_J_per_m2": {"film": 0.04, "ceramic": 1.56}, "contact_angle_degrees": 111, "metal_surface_energy_J_per_m2": 2.47, "ceramic_surface_energy_mean_of_both_faces_J_per_m2": 1.44, "first_layer_above_highest_ceramic_atom_angstrom": 1.74, "first_layer_to_nearest_ceramic_atom": {"Ni–O": {"least_angstrom": 1.87, "mean_angstrom": 2.61, "film_atoms": 14, "film_atoms_near_the_least": 5, "near_means_within_angstrom": 0.35}, "Ni–Ge": {"least_angstrom": 2.35, "mean_angstrom": 3.11, "film_atoms": 14, "film_atoms_near_the_least": 2, "near_means_within_angstrom": 0.35}}, "in_the_top_angstrom_of_a_cell_of_the_bare_face": "1 O", "area_angstrom2": 71.4, "film_principal_strains": [0.0216, -0.041], "angle_as_laid_between_film_shortest_in_plane_bond_and_face_shortest_repeat_degrees": 10.2, "k_mesh": [4, 2, 1], "electron_barrier_with_HSE06_edges_eV": 1.29, "ceramic_HSE06_gap_on_its_mesh_eV": 3.82, "barrier_range_over_the_middle_atoms_eV": 2.46, "barrier_definition": "The bulk's HSE06 conduction edge, lined up on the electrostatic potential at the slab's middle atoms, less the slab's r²SCAN+rVV10 Fermi level. The range is the span of those atoms' line-ups. That span is between single sites of a thin, relaxed slab, and isn't the mean's error. In 173 test designs the innermost atoms alone moved the mean by at most about 0.25 eV.", "bulk_HSE06_and_r2SCAN_edges_seconds_on_16_CPUs": 10, "structure_relaxed_by_PET_MAD": {"cell_angstrom": [[-6.219, 0.0, 0.0], [0.0, -11.474, 0.0], [0.0, 0.0, 27.555]], "elements": ["O", "O", "O", "O", "Ge", "Ge", "Ge", "Ge", "O", "O", "O", "O", "O", "O", "O", "O", "Ge", "Ge", "Ge", "Ge", "O", "O", "O", "O", "O", "O", "O", "O", "Ge", "Ge", "Ge", "Ge", "O", "O", "O", "O", "O", "O", "O", "O", "Ge", "Ge", "Ge", "Ge", "O", "O", "O", "O", "O", "O", "O", "O", "Ge", "Ge", "Ge", "Ge", "O", "O", "O", "O", "O", "O", "O", "O", "Ge", "Ge", "Ge", "Ge", "O", "O", "O", "O", "Ni", "Ni", "Ni", "Ni", "Ni", "Ni", "Ni", "Ni", "Ni", "Ni", "Ni", "Ni", "Ni", "Ni", "Ni", "Ni", "Ni", "Ni", "Ni", "Ni", "Ni", "Ni", "Ni", "Ni", "Ni", "Ni", "Ni", "Ni", "Ni", "Ni", "Ni", "Ni", "Ni", "Ni", "Ni", "Ni", "Ni", "Ni", "Ni", "Ni", "Ni", "Ni", "Ni", "Ni", "Ni", "Ni", "Ni", "Ni", "Ni", "Ni", "Ni", "Ni", "Ni", "Ni", "Ni", "Ni"], "positions_angstrom": [[-3.109, -8.607, 5.5], [-3.109, -5.738, 5.5], [-3.109, -2.87, 5.5], [-3.109, -0.001, 5.5], [-3.109, -7.172, 6.576], [-3.109, -4.304, 6.576], [-3.109, -1.435, 6.576], [-3.109, -10.041, 6.576], [-5.066, -7.172, 6.584], [-5.066, -4.303, 6.584], [-5.066, -1.435, 6.584], [-5.066, -10.041, 6.584], [-1.152, -7.172, 6.583], [-1.152, -4.303, 6.583], [-1.152, -1.435, 6.583], [-1.152, -10.041, 6.583], [-6.219, -8.606, 6.834], [-6.219, -5.738, 6.834], [-6.219, -2.869, 6.834], [-6.219, -0.0, 6.834], [-3.11, -8.606, 7.942], [-3.11, -5.738, 7.942], [-3.11, -2.869, 7.942], [-3.11, -0.0, 7.942], [0.0, -8.606, 8.642], [0.0, -5.737, 8.642], [0.0, -2.869, 8.642], [0.0, -0.0, 8.642], [0.0, -7.172, 9.844], [0.0, -4.303, 9.844], [0.0, -1.434, 9.844], [0.0, -10.04, 9.844], [-1.901, -7.172, 9.844], [-1.901, -4.303, 9.844], [-1.901, -1.434, 9.844], [-1.901, -10.04, 9.844], [-4.318, -7.172, 9.844], [-4.318, -4.303, 9.844], [-4.318, -1.434, 9.844], [-4.318, -10.04, 9.844], [-3.11, -8.606, 9.844], [-3.11, -5.737, 9.844], [-3.11, -2.869, 9.844], [-3.11, 0.0, 9.844], [-6.219, -8.606, 11.051], [-6.218, -5.736, 11.006], [-6.218, -2.87, 11.047], [-6.219, -0.0, 11.009], [-3.109, -8.606, 11.788], [-3.122, -5.734, 11.805], [-3.112, -2.869, 11.839], [-3.099, -0.001, 11.806], [-3.114, -7.174, 13.007], [-3.119, -4.308, 13.035], [-3.102, -1.428, 13.033], [-3.106, -10.038, 13.009], [-5.047, -7.193, 13.189], [-5.042, -4.275, 13.186], [-5.021, -1.475, 13.13], [-5.037, -10.009, 13.155], [-1.183, -7.205, 13.166], [-1.201, -4.259, 13.141], [-1.182, -1.463, 13.17], [-1.174, -10.016, 13.186], [-6.219, -8.604, 12.833], [-6.242, -5.739, 13.739], [-6.221, -2.87, 12.829], [-6.198, -0.001, 13.71], [-3.112, -8.607, 14.207], [-3.107, -5.758, 14.223], [-3.121, -2.862, 14.364], [-3.107, 0.019, 14.232], [-2.293, -3.636, 16.023], [-6.307, -2.871, 16.11], [-4.108, -2.093, 16.007], [-2.758, -6.096, 16.031], [-0.511, -5.346, 15.987], [-4.57, -4.504, 16.126], [-3.194, -8.597, 16.045], [-0.959, -7.781, 16.096], [-4.995, -6.967, 16.091], [-3.629, -11.112, 16.025], [-1.386, -10.23, 16.099], [-5.414, -9.419, 16.094], [-1.811, -12.697, 16.143], [-5.87, -11.844, 15.973], [-3.703, -3.362, 18.069], [-1.472, -2.548, 18.086], [-5.462, -1.705, 18.01], [-4.138, -5.825, 18.076], [-1.918, -4.982, 18.005], [-5.926, -4.192, 18.073], [-4.584, -8.284, 18.058], [-2.377, -7.441, 18.037], [-6.371, -6.635, 18.07], [-5.023, -10.751, 18.055], [-2.817, -9.92, 18.043], [-0.592, -9.094, 18.073], [-3.253, -12.386, 18.062], [-1.026, -11.554, 18.078], [-5.094, -3.054, 20.054], [-2.873, -2.235, 20.054], [-0.652, -1.415, 20.054], [-5.538, -5.513, 20.054], [-3.317, -4.694, 20.054], [-1.096, -3.874, 20.054], [-5.982, -7.972, 20.054], [-3.761, -7.152, 20.054], [-1.54, -6.333, 20.054], [-6.427, -10.431, 20.054], [-4.206, -9.611, 20.054], [-1.984, -8.792, 20.054], [-4.65, -12.07, 20.054], [-2.429, -11.25, 20.054], [-2.429, -3.601, 22.055], [-6.427, -2.781, 22.055], [-4.206, -1.962, 22.055], [-2.873, -6.06, 22.055], [-0.652, -5.24, 22.055], [-4.65, -4.42, 22.055], [-3.317, -8.518, 22.055], [-1.096, -7.699, 22.055], [-5.094, -6.879, 22.055], [-3.761, -10.977, 22.055], [-1.54, -10.158, 22.055], [-5.538, -9.338, 22.055], [-1.984, -12.616, 22.055], [-5.982, -11.797, 22.055]]}, "structure_relaxed_by_DFT": {"cell_angstrom": [[-6.219, 0.0, 0.0], [0.0, -11.474, 0.0], [0.0, 0.0, 27.555]], "elements": ["O", "O", "O", "O", "Ge", "Ge", "Ge", "Ge", "O", "O", "O", "O", "O", "O", "O", "O", "Ge", "Ge", "Ge", "Ge", "O", "O", "O", "O", "O", "O", "O", "O", "Ge", "Ge", "Ge", "Ge", "O", "O", "O", "O", "O", "O", "O", "O", "Ge", "Ge", "Ge", "Ge", "O", "O", "O", "O", "O", "O", "O", "O", "Ge", "Ge", "Ge", "Ge", "O", "O", "O", "O", "O", "O", "O", "O", "Ge", "Ge", "Ge", "Ge", "O", "O", "O", "O", "Ni", "Ni", "Ni", "Ni", "Ni", "Ni", "Ni", "Ni", "Ni", "Ni", "Ni", "Ni", "Ni", "Ni", "Ni", "Ni", "Ni", "Ni", "Ni", "Ni", "Ni", "Ni", "Ni", "Ni", "Ni", "Ni", "Ni", "Ni", "Ni", "Ni", "Ni", "Ni", "Ni", "Ni", "Ni", "Ni", "Ni", "Ni", "Ni", "Ni", "Ni", "Ni", "Ni", "Ni", "Ni", "Ni", "Ni", "Ni", "Ni", "Ni", "Ni", "Ni", "Ni", "Ni", "Ni", "Ni"], "positions_angstrom": [[-3.109, -8.607, 5.5], [-3.109, -5.738, 5.5], [-3.109, -2.87, 5.5], [-3.109, -0.001, 5.5], [-3.109, -7.172, 6.576], [-3.109, -4.304, 6.576], [-3.109, -1.435, 6.576], [-3.109, -10.041, 6.576], [-5.066, -7.172, 6.584], [-5.066, -4.303, 6.584], [-5.066, -1.435, 6.584], [-5.066, -10.041, 6.584], [-1.152, -7.172, 6.583], [-1.152, -4.303, 6.583], [-1.152, -1.435, 6.583], [-1.152, -10.041, 6.583], [-6.219, -8.606, 6.834], [-6.219, -5.738, 6.834], [-6.219, -2.869, 6.834], [-6.219, -0.0, 6.834], [-3.11, -8.606, 7.942], [-3.11, -5.738, 7.942], [-3.11, -2.869, 7.942], [-3.11, -0.0, 7.942], [0.0, -8.606, 8.642], [0.0, -5.737, 8.642], [0.0, -2.869, 8.642], [0.0, -0.0, 8.642], [0.0, -7.172, 9.844], [0.0, -4.303, 9.844], [0.0, -1.434, 9.844], [0.0, -10.04, 9.844], [-1.901, -7.172, 9.844], [-1.901, -4.303, 9.844], [-1.901, -1.434, 9.844], [-1.901, -10.04, 9.844], [-4.318, -7.172, 9.844], [-4.318, -4.303, 9.844], [-4.318, -1.434, 9.844], [-4.318, -10.04, 9.844], [-3.11, -8.606, 9.844], [-3.11, -5.737, 9.844], [-3.11, -2.869, 9.844], [-3.11, 0.0, 9.844], [-6.221, -8.606, 11.042], [-6.22, -5.737, 11.019], [-6.22, -2.869, 11.033], [-6.222, 0.0, 11.02], [-3.12, -8.606, 11.772], [-3.138, -5.738, 11.784], [-3.123, -2.868, 11.807], [-3.101, 0.002, 11.791], [-3.135, -7.177, 12.989], [-3.138, -4.306, 13.0], [-3.11, -1.43, 13.004], [-3.111, -10.034, 12.994], [-5.065, -7.199, 13.184], [-5.057, -4.266, 13.16], [-5.024, -1.477, 13.095], [-5.036, -10.002, 13.138], [-1.208, -7.21, 13.136], [-1.224, -4.256, 13.091], [-1.193, -1.474, 13.146], [-1.182, -10.01, 13.173], [-6.23, -8.605, 12.818], [-6.286, -5.727, 13.661], [-6.233, -2.868, 12.806], [-6.191, -0.01, 13.654], [-3.117, -8.604, 14.183], [-3.136, -5.751, 14.19], [-3.134, -2.864, 14.305], [-3.104, 0.015, 14.212], [-2.301, -3.613, 16.004], [-6.318, -2.846, 16.105], [-4.124, -2.085, 15.983], [-2.774, -6.068, 16.036], [-0.515, -5.332, 15.962], [-4.576, -4.494, 16.091], [-3.218, -8.579, 16.048], [-0.99, -7.758, 16.06], [-5.008, -6.964, 16.065], [-3.661, -11.095, 16.026], [-1.418, -10.204, 16.07], [-5.435, -9.408, 16.065], [-1.851, -12.673, 16.106], [-5.903, -11.832, 15.963], [-3.694, -3.364, 18.052], [-1.47, -2.541, 18.07], [-5.466, -1.708, 18.007], [-4.133, -5.822, 18.062], [-1.908, -4.982, 18.008], [-5.914, -4.184, 18.053], [-4.581, -8.28, 18.044], [-2.367, -7.441, 18.04], [-6.364, -6.634, 18.053], [-5.018, -10.75, 18.036], [-2.812, -9.925, 18.041], [-0.586, -9.093, 18.045], [-3.26, -12.392, 18.052], [-1.035, -11.556, 18.062], [-5.066, -3.066, 20.053], [-2.844, -2.246, 20.053], [-0.623, -1.427, 20.053], [-5.51, -5.525, 20.053], [-3.289, -4.705, 20.053], [-1.068, -3.886, 20.053], [-5.954, -7.984, 20.053], [-3.733, -7.164, 20.053], [-1.512, -6.344, 20.053], [-6.398, -10.442, 20.053], [-4.177, -9.623, 20.053], [-1.956, -8.803, 20.053], [-4.621, -12.082, 20.053], [-2.4, -11.262, 20.053], [-2.4, -3.612, 22.055], [-6.398, -2.793, 22.055], [-4.177, -1.973, 22.055], [-2.844, -6.071, 22.055], [-0.623, -5.252, 22.055], [-4.621, -4.432, 22.055], [-3.289, -8.53, 22.055], [-1.068, -7.71, 22.055], [-5.066, -6.891, 22.055], [-3.733, -10.989, 22.055], [-1.512, -10.169, 22.055], [-5.51, -9.35, 22.055], [-1.956, -12.628, 22.055], [-5.954, -11.808, 22.055]]}, "notes_on_the_results": {"warnings": ["The film lies on a thinner slab than the surface energy is for, and wasn't tried on a thicker one."]}, "run_times": ["search of a film's placings with PET-MAD (128 atoms): 229 s on 16 vCPUs (AMD EPYC).", "r²SCAN+rVV10 relaxation of a slab (128 atoms): 513 s on 60 vCPUs (AMD EPYC).", "r²SCAN+rVV10 relaxation of a slab, 4 runs (56 to 72 atoms): 34 to 301 s each on 16 vCPUs (AMD EPYC).", "r²SCAN+rVV10 levels of a slab (128 atoms): 163 s on 60 vCPUs (Intel Xeon)."]}